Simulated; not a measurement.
{"property": "how strain changes a hop's barrier", "host": "bixbyite Sc2O3", "formula": "Sc2O3", "defect": "Mg on a site of Sc paired with a vacancy of Sc", "symbol": "Mg_Sc–v_Sc", "method": "Plane-wave PAW DFT, in a supercell of 160 sites with one k-point away from Γ, Gaussian smearing of 0.01 eV and no symmetry, at 0 K and without vibrations, dispersion or spin–orbit coupling. The starts are the lowest form and the highest saddle of the lowest path for long-range travel that a search with elastic bands had found in r²SCAN, without strain and with an older build. That path keeps the vacancy within 4.8 Å of the guest. r²SCAN relaxed the atoms to 0.005 eV/Å without strain, and to 0.01 at each strain of the series. The saddle, to twice those forces, came from a minimum-mode search that tested its curvature and order once but not its ends, and was mostly followed by relaxations across that mode and our own Newton steps along it. HSE06 and PBEsol each moved the atoms again, without strain. Each method has its own lattice and elastic constants, and its cutoff's middle is 570 eV in r²SCAN, 510 eV in HSE06 and 510 eV in PBEsol. Each relaxed cell was searched for lower electronic states. A strained one starts from the unstrained structure and magnetic order, so another form may come lower under strain. Dipoles come from the stress less the perfect supercell's, averaged over the defect's own symmetry. Charged formation energies have Kumagai and Oba's correction, with r²SCAN's static permittivity and its slope in the strain. Their dipoles take the band edge's own slope, in place of the program's estimated offset. A barrier is a plain difference of energies.", "known_error": "This kind missed its check against measurements. The main methods missed five measured migration volumes, all small, by 93% of their mean size on average. Only one was in a host with a gap, germanium, where r²SCAN has the right sign but over twice the size. No saddle's anisotropy was checked. A migration volume can depend on the supercell's size, mostly in oxides and Ge. In r²SCAN a larger supercell changed 13 of 77 migration volumes by over 10% and 0.5 Å³, with a median of 19% among those. Ten of them were among the 32 in oxides, and two among the five in Ge.", "definitions": "Strain and stress are positive in tension. The conventional cell's a lies along x and its b in the plane of x and y, and tensors are listed as xx, yy, zz, yz, xz and xy. The elastic dipole is minus the formation energy's slope in the strain, with the atoms' chemical potentials fixed. The relaxation volume is that energy's slope in the pressure, where 1 Å³ is 6.24 meV/GPa. It's the crystal's change of volume at a fixed number of sites. An atom's listed neighbours are only its nearest, and may leave out bonds that are over about a tenth longer. So these volumes and the series leave out the new site that a vacancy's atom may take elsewhere, which its formation volume and enthalpy would include. A charged defect's values depend on where its electrons go, and have the Fermi level tied to the valence band's top unless they name the conduction band. Where a strain splits either edge, dipoles and slopes take its mean. The barrier is the saddle's energy over the lowest form's, which needn't lie beside it, and leaves out the defect's formation. The migration dipole is the saddle's less the mean over the lowest form's orientations, and a positive migration volume means that pressure raises the barrier. Under biaxial strain the crystal is a film on the named plane with a free face, and under uniaxial stress a bar along the named direction with free sides, both by linear elasticity. Slopes are for the printed orientation under each equivalent plane or direction. The series takes at each sign the one that lowers the energy most, as if the defect could turn, and does so for the form and the saddle separately, so it gives the easiest copy of this hop, which needn't be enough for long-range travel. The barrier's slopes hold only while a strain splits the lowest form's orientations by less than kT.", "notes": ["The guest and the vacancy have formal charges of one sign, so the pair may not stay together.", "Another saddle on the path lay within 0.15 eV of this one, and could become the highest under strain.", "At the charge -4: In the search this pair lay above its separated parts at every Fermi level, so it isn't bound, and would last only while they can't move.", "This charge needn't be the stable one at a given Fermi level.", "The series changes the barrier by more than the margin at which the search met another form. No such rival was strained, so at the larger strains this needn't be the barrier to travel.", "In r²SCAN the correction for the charge's images gives +5 Å³ of the relaxation volume of the lowest form, which is less sure for that.", "In r²SCAN the correction for the charge's images gives +5 Å³ of the relaxation volume of the saddle, which is less sure for that."], "host_crystal": {"space_group": "Ia-3", "a_b_c_Å": {"r²SCAN": [9.834, 9.834, 9.834], "HSE06": [9.825, 9.825, 9.825], "PBEsol": [9.788, 9.788, 9.788]}, "volume_per_atom_Å3": {"r²SCAN": 11.89, "HSE06": 11.85, "PBEsol": 11.72}, "bulk_modulus_GPa": {"r²SCAN": 182, "HSE06": 182, "PBEsol": 179}, "elastic_constants_in_r²SCAN_GPa": {"C11": 288, "C12": 129, "C44": 93}, "band_gap_eV": {"r²SCAN": 4.44, "HSE06": 5.71, "PBEsol": 3.86}, "gap_under_pressure_meV_per_GPa": {"r²SCAN": 8.3, "HSE06": 8.1, "PBEsol": 6.1}}, "lowest_form": {"charge": -4, "net_spin_μB": 0, "structure_in_r²SCAN": {"point_group_within_0.1_Å": "1", "in_words": "One Mg has 6 O at 1.97 to 2.23 Å, and lies on a site of Sc, which in the perfect crystal has 6 neighbours at a mean 2.12 Å. A site of Sc, which in the perfect crystal has 6 neighbours at a mean 2.12 Å, is empty, with 6 O at 2.38 to 2.42 Å from its middle. The host's other largest moves are O by 0.32 Å.", "nearest_atoms_Å": ["Mg 1.24 0.01 1.39", "O 0.36 1.14 0.04", "O 2.31 -0.97 -0.09", "O 2.79 1.31 2.17", "O -0.30 -1.33 2.17", "O 2.41 -1.41 2.61", "O 0.05 1.38 2.69", "O -2.64 1.56 -0.27", "O 0.17 -1.58 -2.51", "O -0.12 1.40 -2.96", "O -2.37 -1.42 0.17", "O -2.81 -1.13 -2.80"]}, "Bader_charges_and_volumes_in_r²SCAN": "Mg +1.76 e and 4.9 Å³; the perfect host's O -1.40 e and 14.1 Å³; the perfect host's Sc +2.10 e and 8.6 Å³", "elastic_dipole_eV": {"r²SCAN": [12.2, 12.9, 12.8, -2.6, 3.1, -2.2], "HSE06": [13.5, 14.1, 14.0, -2.6, 3.0, -2.3], "PBEsol": [12.4, 13.0, 12.8, -2.4, 2.8, -2.2]}, "relaxation_volume_Å3": {"r²SCAN": 11.1, "HSE06": 12.2, "PBEsol": 11.4}, "relaxation_volume_with_the_Fermi_level_at_the_conduction_band_Å3": {"r²SCAN": 5.8, "HSE06": 7.0, "PBEsol": 7.5}}, "saddle": {"charge": -4, "net_spin_μB": 0, "structure_in_r²SCAN": {"point_group_within_0.1_Å": "1", "in_words": "One Mg has 6 O at 2.03 to 2.17 Å and 1 Sc at 2.70 Å, and lies 0.27 Å from a site of Sc, which in the perfect crystal has 6 neighbours at a mean 2.12 Å. One Sc lies between the sites, with 3 O at 1.88 to 1.97 Å and 1 Mg at 2.70 Å. A site of Sc, which in the perfect crystal has 6 neighbours at a mean 2.12 Å, is empty, with 6 O at 2.18 to 2.51 Å from its middle. A site of Sc, which in the perfect crystal has 6 neighbours at a mean 2.12 Å, is empty, with 6 O at 2.15 to 2.37 Å from its middle. The host's other largest moves are O by 0.47 Å, O by 0.33 Å and O by 0.30 Å.", "nearest_atoms_Å": ["Mg -0.96 0.65 -1.86", "Sc 0.29 0.26 0.49", "O 0.41 -0.69 -1.12", "O 0.55 -0.29 2.32", "O -0.14 1.98 -0.36", "O -1.89 -0.69 -3.08", "O -2.22 2.05 -2.65", "O 0.51 1.61 -2.99", "O -2.16 -0.18 -0.33", "O 2.64 1.61 2.08", "O -1.90 -3.12 -0.28", "O 0.14 -3.12 2.01", "O 3.17 -0.80 -0.32", "O 2.77 2.09 -0.75", "O -2.33 -0.63 2.63"]}, "Bader_charges_and_volumes_in_r²SCAN": "Mg +1.75 e and 4.5 Å³; Sc +2.03 e and 10.5 Å³", "elastic_dipole_eV": {"r²SCAN": [8.8, 16.5, 23.2, -2.4, -2.0, -1.8], "HSE06": [10.6, 18.0, 24.8, -2.1, -2.0, -1.9], "PBEsol": [9.2, 16.5, 22.8, -2.3, -1.9, -1.6]}, "relaxation_volume_Å3": {"r²SCAN": 14.2, "HSE06": 15.6, "PBEsol": 14.5}, "relaxation_volume_with_the_Fermi_level_at_the_conduction_band_Å3": {"r²SCAN": 8.9, "HSE06": 10.4, "PBEsol": 10.5}}, "hop": {"largest_moves_between_its_ends": "Sc by (2.2, 2.0, -0.3) Å", "barrier_eV": {"r²SCAN": 2.41, "HSE06": 2.42, "PBEsol": 2.3}, "migration_dipole_eV": {"r²SCAN": [-3.7, 4.0, 10.7, -2.4, -2.0, -1.8], "HSE06": [-3.2, 4.3, 11.1, -2.1, -2.0, -1.9], "PBEsol": [-3.4, 3.9, 10.2, -2.3, -1.9, -1.6]}, "migration_volume_Å3": {"r²SCAN": 3.2, "HSE06": 3.6, "PBEsol": 3.2}, "slopes_of_the_barrier": {"meV_per_%_of_biaxial_strain": {"(0 0 1)": {"r²SCAN": 93, "HSE06": 86, "PBEsol": 89}, "(0 1 0)": {"r²SCAN": -34, "HSE06": -41, "PBEsol": -32}, "(1 0 0)": {"r²SCAN": -180, "HSE06": -181, "PBEsol": -172}}, "meV_per_%_of_strain_under_uniaxial_stress": {"[1 1 0]": {"r²SCAN": 58, "HSE06": 56, "PBEsol": 54}, "[1 -1 0]": {"r²SCAN": 13, "HSE06": 9, "PBEsol": 14}, "[1 0 -1]": {"r²SCAN": -38, "HSE06": -40, "PBEsol": -36}, "[1 0 1]": {"r²SCAN": 12, "HSE06": 9, "PBEsol": 11}, "[0 1 -1]": {"r²SCAN": -98, "HSE06": -95, "PBEsol": -94}, "[0 1 1]": {"r²SCAN": -39, "HSE06": -43, "PBEsol": -36}}}, "classical_rates_with_an_assumed_prefactor_of_1e13_per_s": {"at_400_°C": {"log10_of_hops_per_s": {"r²SCAN": -5.0, "HSE06": -5.1, "PBEsol": -4.2}, "factor_at_1_GPa_of_pressure": {"r²SCAN": 0.71, "HSE06": 0.68, "PBEsol": 0.71}, "range_of_the_methods_in_decades": 0.9}}}, "agreement_of_the_methods": "Each of the defect's volumes and slopes has 3 methods. Of the 14 that aren't close to zero, they agree on every sign, and their range is a median 11% of the largest size.", "series_in_r²SCAN": {"hydrostatic_pressure": {"volume_change_%": [-1.5, 0.0, 1.5], "pressure_GPa": [2.83, 0.0, -2.64], "lowest_form": {"mean_distance_from_Mg_to_its_5_nearest_O_Å": [2.106, 2.121, 2.137], "mean_distance_from_an_empty_site_of_Sc_to_its_neighbours_Å": [2.368, 2.396, 2.423]}, "saddle": {"mean_distance_from_Mg_to_its_6_nearest_O_Å": [2.071, 2.085, 2.1], "mean_distance_from_an_empty_site_of_Sc_to_its_neighbours_less_any_that_has_left_its_site_Å": [2.288, 2.307, 2.327]}, "barrier_eV": [2.46, 2.41, 2.351]}, "biaxial_strain_on_(0 0 1)_unless_another_is_named": {"strain_%": [-2.0, -1.0, 0.0, 1.0, 2.0], "stress_GPa": [-6.42, -3.11, 0.0, 2.92, 5.64], "volume_change_per_unit_strain": 1.1, "lowest_form": {"plane": ["(0 1 0)", "(0 1 0)", null, "(1 0 0)", "(1 0 0)"], "mean_distance_from_Mg_to_its_5_nearest_O_Å": [2.103, 2.112, 2.121, 2.134, 2.147], "mean_distance_from_an_empty_site_of_Sc_to_its_neighbours_Å": [2.358, 2.376, 2.396, 2.417, 2.437]}, "saddle": {"plane": ["(0 0 1)", "(0 0 1)", null, "(1 0 0)", "(1 0 0)"], "mean_distance_from_Mg_to_its_6_nearest_O_Å": [2.065, 2.075, 2.085, 2.095, 2.106], "mean_distance_from_an_empty_site_of_Sc_to_its_neighbours_less_any_that_has_left_its_site_Å": [2.277, 2.292, 2.307, 2.32, 2.332]}, "barrier_eV": [2.232, 2.321, 2.41, 2.244, 2.092]}, "uniaxial_stress_along_[1 1 0]_unless_another_is_named": {"strain_%": [-1.0, 0.0, 1.0], "stress_GPa": [-2.34, 0.0, 2.25], "volume_change_per_unit_strain": 0.42, "lowest_form": {"direction": ["[1 0 -1]", null, "[1 0 1]"], "mean_distance_from_Mg_to_its_5_nearest_O_Å": [2.118, 2.121, 2.126], "mean_distance_from_an_empty_site_of_Sc_to_its_neighbours_Å": [2.389, 2.396, 2.404]}, "saddle": {"direction": ["[1 1 0]", null, "[0 1 -1]"], "mean_distance_from_Mg_to_its_6_nearest_O_Å": [2.081, 2.085, 2.088], "mean_distance_from_an_empty_site_of_Sc_to_its_neighbours_less_any_that_has_left_its_site_Å": [2.3, 2.307, 2.311]}, "barrier_eV": [2.392, 2.41, 2.344]}}, "run_times": ["r²SCAN relaxation and search for lower states of the perfect supercell, in the DFT code (160 atoms): 311 s on 8 vCPUs (AMD EPYC).", "r²SCAN relaxation and search for lower states, in the DFT code (159 atoms): 436 s on 8 vCPUs (AMD EPYC 9755).", "r²SCAN relaxations and searches for lower states under strain of the perfect supercell, in the DFT code, 8 runs (160 atoms): 413 to 1,122 s each on 8 vCPUs (AMD EPYC).", "r²SCAN relaxations and searches for lower states under strain, in the DFT code (159 atoms): 2,891 s on 8 vCPUs (AMD EPYC 9755).", "r²SCAN saddle search and search for lower states, in the DFT code (159 atoms): 1,135 s on 8 vCPUs (AMD EPYC 9755).", "r²SCAN saddle searches and searches for lower states under strain, in the DFT code (159 atoms): 3,032 s on 8 vCPUs (AMD EPYC 9755).", "HSE06 relaxation and search for lower states of the perfect supercell, in the DFT code (160 atoms): 33 s on one H200.", "HSE06 relaxation and search for lower states, in the DFT code (159 atoms): 43 s on one H100.", "HSE06 saddle search and search for lower states, in the DFT code (159 atoms): 45 s on one H100.", "PBEsol relaxation and search for lower states of the perfect supercell, in the DFT code (160 atoms): 114 s on 8 vCPUs (AMD EPYC).", "PBEsol relaxation and search for lower states, in the DFT code (159 atoms): 163 s on 8 vCPUs (AMD EPYC 9755).", "PBEsol saddle search and search for lower states, in the DFT code (159 atoms): 204 s on 8 vCPUs (AMD EPYC 9755)."]}